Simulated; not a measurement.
{"formula": "CsGdNiO3", "space_group": "Cmcm", "property": "magnetic ordering temperature, exchange couplings and magnons", "method": {"name": "r²SCAN+U (U = 2.4 eV on Ni) fit to collinear orders' energies, with a classical Monte Carlo", "program": "The DFT code and UppASD 6.0.2", "known_error": "On oxides and fluorides with a U it was mostly too low, and came within a quarter of the measured ordering temperature for 7 of 9 in our first test but only 1 of 11 in a second, where it gave 0.1 to 2 times the measured one, and it was far too high for a ferromagnetic iodide."}, "notes": ["These values belong to the calculated collinear order, which may well not be the real one, and another order would have others.", "The couplings are from the energies of collinear orders, with the relaxed crystal held. 14 runs were made, in cells of up to 24 atoms. The k-meshes have 20 to 40 points.", "The model leaves out anisotropy, which can hold a collinear order against a small gain.", "The Curie–Weiss temperature is much rougher than an ordering temperature, and can have the wrong sign where couplings compete.", "A coupling's neighbours are the number of such pairs that an atom of its first site has, on average.", "With a U the couplings and magnons may still be too strong. Classical spins order too low, which can hide that in the temperature.", "The remaining notes are on the crystal's structure and ground state.", "In our tests on oxides, the gap in r²SCAN with a U missed measured ones by 0.5 eV on average, and was about as often too wide as too narrow.", "r²SCAN+U can choose the wrong magnetic order, or give one to a crystal that really has none."], "caution": "Some of these results are doubtful; see the notes after them.", "structure": {"cell": {"a": 3.566, "b": 13.34, "c": 9.311}, "sites": [["Cs", "4c", 0, 0.2798, 0.25], ["Gd", "4a", 0, 0, 0], ["Ni", "4c", 0, 0.5568, 0.25], ["O", "4c", 0, 0.9775, 0.25], ["O", "8f", 0, 0.3958, 0.5551]], "relaxed_in": "r²SCAN+U (U = 2.4 eV on Ni)", "starting_structure": "a calculated one from the Open Quantum Materials Database"}, "values": {"neel_temperature_K": null, "mean_field_temperature_K": null, "curie_weiss_temperature_K": -54, "model_keeps_the_order": false, "magnon_bandwidth_meV": null, "mean_spins_with_what_they_induce_μB": {"Gd": 7.0, "Ni": 2.0}, "chief_couplings": [{"pair": "Gd–Ni", "distance_Å": 3.03, "neighbours": 4, "spins": "half opposed", "J_meV": -4.3}, {"pair": "Gd–Gd", "distance_Å": 3.57, "neighbours": 2, "spins": "opposed", "J_meV": -1.5}, {"pair": "Gd–Gd", "distance_Å": 4.66, "neighbours": 2, "spins": "opposed", "J_meV": -0.28}, {"pair": "Ni–Ni", "distance_Å": 3.57, "neighbours": 2, "spins": "opposed", "J_meV": -10.8}, {"pair": "Ni–Ni", "distance_Å": 4.9, "neighbours": 2, "spins": "opposed", "J_meV": -0.13}, {"pair": "Ni–Ni", "distance_Å": 6.06, "neighbours": 4, "spins": "parallel", "J_meV": 0.07}]}, "ground_state": {"method": "r²SCAN+U", "program": "dft", "energy_above_hull_meV_per_atom": 97, "magnetic_order": "antiferromagnetic"}, "notes_on_the_results": {"notes": ["They are fitted to E = −Σ J e·e over pairs of unit vectors, so a positive J favours parallel spins. There are 8 couplings, out to 6.4 Å, which take in those of longer bonds. Of the couplings, 2 are too small to tell from none, and taken as none. The fit has no separate term for one bond within that reach, at 5.88 Å, so its coupling is either missing or taken in by others. The model lacks a coupling between spins two steps apart along a row of neighbours, at 7.1 Å, which no order in a merely doubled cell can show. The fit misses the energies by 0.03 meV per spin, where those energies span 21 meV per spin.", "All of one atom's couplings add up to: Gd +3.51, Ni +22.2 meV. In such a sum each counts as positive where it favours this order. In the model, parallel spins lie 21 meV per spin above this order, with the structure held.", "Cooled in UppASD, the model ends in a spiral or canted state, 0.93 meV per spin below this order. That gain is 12.7% of the cooled state's energy. In that state the Gd–Ni pairs at 3.03 Å that are parallel in this order have a mean cosine of −0.38, and the Gd–Ni pairs at 3.03 Å that are opposed in this order have a mean cosine of −0.37.", "In a classical Monte Carlo (UppASD) the cooled state orders at 8.8 K, against 86 K in mean field. Since that state isn't the collinear order that was calculated, neither of its temperatures is given as a value. In one direction its order has next to no stiffness, since its layers or chains are hardly coupled or since couplings cancel, and a lone layer or chain of such spins never quite orders. So the Monte Carlo's figure is only an estimate: the temperature at which the order spreads across the finite sample that was simulated, or across one of its layers. Whether and where the real crystal orders would depend on its anisotropy and on quantum fluctuations, which are left out.", "With the same couplings, quantum spins that all had one S would have mean-field and Curie–Weiss temperatures (S + 1)/S times as large as these classical ones. But the model's moments differ in size, and if the real spins do too, no such factor holds.", "The remaining notes are on the crystal's structure and ground state.", "In rougher runs, whose k-points may differ, another magnetic order lies only 2.8 meV per Gd or Ni atom above the one that is given, and has a gap in r²SCAN+U that is about 0.6 eV narrower."]}, "run_times": {"this_property": ["r²SCAN+U single point, 8 runs (24 atoms, 24 k-points, spin-polarised): 6 to 18 s each on 16 vCPUs, summing to 88 s.", "r²SCAN+U single point, 6 runs (spin-polarised): from 15 s (12 atoms, 40 k-points) to 58 s (24 atoms, 20 k-points) on 4 vCPUs (Intel Xeon), summing to 2.9 min.", "UppASD, classical Heisenberg Monte Carlo temperature scan with the model's ground state (8 spins and 40 couplings per cell, supercells of some thousands of spins): 85 s on 16 vCPUs (AMD EPYC).", "Together these used 58 vCPU-minutes."]}}